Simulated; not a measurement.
{"property": "hyperfine couplings of a paramagnetic defect, as ESR and ENDOR would see them", "host": "α-quartz SiO₂", "formula": "SiO2", "defect": "P on a site of Si next to an interstitial F", "symbol": "P_Si–F_i", "charge": 1, "spin_S": "1/2", "method": "Every coupling is calculated by DFT, and not measured, in the plane-wave PAW program VASP 6.6.1 (a patched build), with the tensors as in Szász, Hornos, Marsman and Gali (Phys. Rev. B 88, 075202). Each is under its method's name: the screened hybrid HSE06; DD-PBE0, an unscreened hybrid with a share of 1/ε∞ = 0.417 of exact exchange (with ε∞ from r²SCAN in our DFT code); the meta-GGA r²SCAN; or the GGA PBEsol. With less exact exchange a trapped carrier tends to spread further. The cell has 144 sites, on r²SCAN's lattice from our DFT code, with the Γ point alone, a cutoff of 400 eV and the PAW files F, O, P_GW and Si_GW. The starting structure and the spin came from an earlier search over sites, shapes and spins, in r²SCAN and HSE06 in our DFT code. HSE06 relaxed it at that spin, aiming at forces under 0.05 eV/Å. Each method was then made self-consistent at that one structure and spin, from HSE06's orbitals. The contact term includes VASP's perturbative term for the core's polarisation at F and O, which VASP finds with a GGA's potential in every method. It leaves out the frozen core's polarisation at P and Si. The calculation is scalar-relativistic, with no spin–orbit coupling, and so has no g shift and no orbital term. It has no vibrations either. Nuclear spins, moments and abundances are from EasySpin's table, after Stone (IAEA INDC(NDS)-0658 and 0650).", "lab_check": "For nuclei other than transition-metal guests' own, the method passed its check against 73 measured couplings of 45 centres: HSE06's median error in a coupling's size was 7%, with 65 within 30%. DD-PBE0's was 7%, r²SCAN's 10% and PBEsol's 19%. HSE06's median error in 16 measured quadrupole couplings' sizes was 8%, and 58 of 71 centres had the point group of their source's model. Signs weren't checked, and many of the measured values were read from abstracts or from others' tables. Another 8 measured centres have no finished calculation.", "known_error": "In tests in HSE06 on a few centres, the largest coupling of the atom with the most spin changed by up to 7% in a cell twice as large (5 centres, in SiC, AlN, Si₃N₄ and HfO₂), by up to 3% with a higher cutoff and finer grids (9 centres), and by under 1% when relaxed further (10). In the first two of those tests, weaker couplings changed by up to 11% and 6%. All of those were at the Γ point. For five more centres in smaller cells of InGaZnO₄, In₂O₃ and ZnO, three of them at a mean-value point, the higher cutoff and finer grids changed none by over 4%. In narrower gaps the spin reaches further, and the errors are larger: for Se⁺ in Si, in PBEsol, 512 sites on a mesh changed the nearest Si's coupling by about 20%, and a weaker one by over a factor of two. Each PAW file was tested on a few small radicals or free ions, against all-electron X2C in PySCF in the same functional, with the coupling's operator by our own code. Each isotope below has VASP's error in a for the worst test with s-like spin, and for the worst with pure p or d spin, whose a comes from polarisation alone, where there was such a test. Those errors are percentages of the all-electron HSE06 value, and a positive one lies on the side away from zero. With p or d spin, much of r²SCAN's and PBEsol's difference from HSE06 in a is this error in the core's treatment, so b and the atoms' spins compare the functionals more fairly. The field gradients weren't tested in that way. Quadrupole couplings of B, Zn, Ga, Ge and In may be somewhat off. Searching 61 defects again, with three times the random moves, found a lower state at 7 of their 183 stable charges (4%).", "definitions": "Couplings are for H = S·A·I, with the state's whole spin S, and include the sign of the isotope's magnetic moment. The isotropic part a is the contact term. The axial part b is half of the dipolar principal value of largest size, so an axial tensor has a + 2b along its axis and a − b across it. At g = 2, 28.0 MHz splits a line by 1 mT. Vzz is the electric field gradient's principal value of largest size, and η is |Vxx − Vyy|/|Vzz|. In the methods other than HSE06, b and Vzz are from the principal values whose axes lie nearest to HSE06's. An atom's spin is the net spin, in electrons, of all the space that is nearer to it than to any other atom, so a vacancy's is shared among its neighbours. The parts by angular momentum are those within its PAW sphere, which misses much of a diffuse orbital and can take in some of a neighbour's. Places are in Å from the defect's middle. They and the axes are in the Cartesian frame of the primitive cell below. A small v is a vacancy.", "notes": ["DD-PBE0 gathers the spin more tightly, and has a force of 0.7 eV/Å at this structure. In a host that screens so weakly HSE06 can still spread a hole too far."], "structure_in_HSE06": {"in_words": "One P lies on a 4-fold site of Si, with 4 O at 1.51 to 1.53 Å. One F lies between the sites, with 1 Si at 1.64 Å. Those two atoms are 2.68 Å apart.", "atoms_as_element_x_y_z_spin": ["P 0.02 -1.22 -0.56 0.00", "F -0.02 1.22 0.56 0.01", "O -0.40 -0.08 -1.46 0.00", "O 0.04 -2.45 -1.45 0.00", "O -0.95 -1.52 0.58 0.00", "O 1.42 -0.97 0.03 0.00", "Si 0.09 2.70 1.24 -0.01", "O -0.29 2.08 2.72 0.18", "O -0.03 4.21 2.35 0.74"]}, "spin_on_all_atoms_by_element": {"HSE06": {"F": 0.01, "O": 1.0, "P": 0.0, "Si": -0.01}, "DD-PBE0": {"F": 0.0, "O": 1.01, "P": 0.0, "Si": -0.01}, "r²SCAN": {"F": 0.01, "O": 1.0, "P": 0.0, "Si": -0.01}, "PBEsol": {"F": 0.02, "O": 0.98, "P": 0.0, "Si": 0.0}}, "isotopes": {"¹⁹F": {"I": "1/2", "γ/2π_MHz/T": 40.078, "natural_abundance_percent": 100.0, "tests_on_radicals": {"with s-like spin": {"all_electron_a_in_HSE06_MHz": 999, "VASP's_error_percent": {"HSE06": -1, "r²SCAN": 7, "PBEsol": 0}}, "with pure p spin": {"all_electron_a_in_HSE06_MHz": 153, "VASP's_error_percent": {"HSE06": 32, "r²SCAN": 205, "PBEsol": 59}}, "VASP's_error_in_b_in_HSE06_percent": 1}}, "³¹P": {"I": "1/2", "γ/2π_MHz/T": 17.251, "natural_abundance_percent": 100.0, "tests_on_radicals": {"with s-like spin": {"all_electron_a_in_HSE06_MHz": 1159, "VASP's_error_percent": {"HSE06": 2, "r²SCAN": -4, "PBEsol": 3}}, "with pure p spin": {"all_electron_a_in_HSE06_MHz": 131, "VASP's_error_percent": {"HSE06": 14, "r²SCAN": -21, "PBEsol": 31}}, "VASP's_error_in_b_in_HSE06_percent": -1}}, "¹⁷O": {"I": "5/2", "γ/2π_MHz/T": -5.774, "Q_barn": -0.0256, "natural_abundance_percent": 0.038, "tests_on_radicals": {"with s-like spin": {"all_electron_a_in_HSE06_MHz": -275, "VASP's_error_percent": {"HSE06": 3, "r²SCAN": 15, "PBEsol": 6}}, "with pure p spin": {"all_electron_a_in_HSE06_MHz": -58.8, "VASP's_error_percent": {"HSE06": 5, "r²SCAN": 69, "PBEsol": 19}}, "VASP's_error_in_b_in_HSE06_percent": 2}}, "²⁹Si": {"I": "1/2", "γ/2π_MHz/T": -8.465, "natural_abundance_percent": 4.6832, "tests_on_radicals": {"with s-like spin": {"all_electron_a_in_HSE06_MHz": -416, "VASP's_error_percent": {"HSE06": 1, "r²SCAN": -5, "PBEsol": 2}}, "with pure p spin": {"all_electron_a_in_HSE06_MHz": -145, "VASP's_error_percent": {"HSE06": 3, "r²SCAN": -15, "PBEsol": 8}}, "VASP's_error_in_b_in_HSE06_percent": -1}}}, "about_the_shells": "No symmetry was imposed on the runs. The approximate point group has those of the crystal's operations that keep the nearby atoms within 0.07 Å (0.2 Å in a flexible network, if its bonds match), and the main spins and their couplings within 15%, in HSE06 or on a mesh if one was run. Spins and tensors are averaged over it, since the supercell and its k-point often have less symmetry than the defect. Where they split like nuclei by more than that, the group found is too low. A shell is the nuclei of one element that lie about as far from the defect's middle and whose principal values match within about 5% of the largest, by symmetry or by chance. Its values are their mean, and its place, neighbours and axis are those of one of them. Only the defect's own atoms, those with the most spin and the most strongly coupled are given, and none that lies nearly as close to the defect's image in the next cell. The values are for one frozen structure, whose spin can be gathered on fewer atoms than ESR finds. A real centre that hops or tunnels between like distortions shows their average, and one on another of the host's sites may differ.", "approximate_point_group": "C1", "shells": [{"nucleus": "¹⁹F", "count": 1, "role": "the defect's own", "place_Å": "-0.02 1.22 0.56", "from_the_nearest_atom_with_the_most_spin_Å": 3.49, "neighbours": "1 Si at 1.64 Å", "spin_on_each_atom": {"HSE06": 0.006, "DD-PBE0": 0.002, "r²SCAN": 0.012, "PBEsol": 0.022}, "spin_in_its_sphere_in_HSE06": {"p": 0.006}, "isotropic_a_MHz": {"HSE06": -3.02, "DD-PBE0": -3.26, "r²SCAN": 3.28, "PBEsol": -5.05}, "core's_part_of_a_in_HSE06_MHz": -9.41, "axial_b_MHz": {"HSE06": 13.9, "DD-PBE0": 5.27, "r²SCAN": 26.0, "PBEsol": 42.0}, "principal_values_in_HSE06_MHz": [24.7, -18.5, -15.2], "axis_of_b_in_HSE06": "-0.01 -0.16 0.99"}, {"nucleus": "³¹P", "count": 1, "role": "the defect's own", "place_Å": "0.02 -1.22 -0.56", "from_the_nearest_atom_with_the_most_spin_Å": 6.15, "neighbours": "4 O at 1.51 to 1.53 Å", "spin_on_each_atom": {"HSE06": 0.0, "DD-PBE0": 0.0, "r²SCAN": 0.0, "PBEsol": 0.0}, "isotropic_a_MHz": {"HSE06": -0.02, "DD-PBE0": 0.07, "r²SCAN": -0.1, "PBEsol": -0.23}, "axial_b_MHz": {"HSE06": 0.16, "DD-PBE0": 0.14, "r²SCAN": 0.17, "PBEsol": 0.18}, "principal_values_in_HSE06_MHz": [0.29, -0.23, -0.14], "axis_of_b_in_HSE06": "-0.02 0.85 0.52"}, {"nucleus": "¹⁷O", "count": 1, "role": "the one with the most spin in HSE06", "place_Å": "-0.03 4.21 2.35", "neighbours": "2 Si at 1.68 to 1.88 Å", "spin_on_each_atom": {"HSE06": 0.74, "DD-PBE0": 0.828, "r²SCAN": 0.669, "PBEsol": 0.569}, "spin_in_its_sphere_in_HSE06": {"s": 0.012, "p": 0.607}, "isotropic_a_MHz": {"HSE06": -55.8, "DD-PBE0": -70.6, "r²SCAN": -90.8, "PBEsol": -29.0}, "core's_part_of_a_in_HSE06_MHz": 97.3, "axial_b_MHz": {"HSE06": -116, "DD-PBE0": -128, "r²SCAN": -106, "PBEsol": -88.1}, "principal_values_in_HSE06_MHz": [-288, 60.7, 60.0], "axis_of_b_in_HSE06": "-0.06 -0.70 0.71", "quadrupole_coupling_eQVzz/h_MHz": {"HSE06": -11.5, "DD-PBE0": -13.2, "r²SCAN": -10.0, "PBEsol": -7.67}, "η_in_HSE06": 0.74}, {"nucleus": "¹⁷O", "count": 1, "place_Å": "-0.29 2.08 2.72", "from_the_nearest_atom_with_the_most_spin_Å": 2.18, "neighbours": "2 Si at 1.63 to 1.65 Å", "spin_on_each_atom": {"HSE06": 0.184, "DD-PBE0": 0.128, "r²SCAN": 0.209, "PBEsol": 0.232}, "spin_in_its_sphere_in_HSE06": {"s": 0.009, "p": 0.16}, "isotropic_a_MHz": {"HSE06": -65.7, "DD-PBE0": -66.7, "r²SCAN": -70.3, "PBEsol": -49.9}, "core's_part_of_a_in_HSE06_MHz": 25.7, "axial_b_MHz": {"HSE06": -31.9, "DD-PBE0": -23.2, "r²SCAN": -35.7, "PBEsol": -37.6}, "principal_values_in_HSE06_MHz": [-129, -34.1, -33.5], "axis_of_b_in_HSE06": "-0.08 0.96 0.29", "quadrupole_coupling_eQVzz/h_MHz": {"HSE06": -4.56, "DD-PBE0": -5.01, "r²SCAN": -4.08, "PBEsol": -3.75}, "η_in_HSE06": 0.53}, {"nucleus": "²⁹Si", "count": 1, "place_Å": "0.99 5.25 3.18", "from_the_nearest_atom_with_the_most_spin_Å": 1.68, "neighbours": "4 O at 1.59 to 1.68 Å", "spin_on_each_atom": {"HSE06": -0.002, "DD-PBE0": -0.002, "r²SCAN": -0.005, "PBEsol": -0.001}, "spin_in_its_sphere_in_HSE06": {"s": -0.003, "p": -0.007, "d": 0.002}, "isotropic_a_MHz": {"HSE06": 25.1, "DD-PBE0": 29.3, "r²SCAN": 25.1, "PBEsol": 19.9}, "axial_b_MHz": {"HSE06": -1.05, "DD-PBE0": -1.02, "r²SCAN": -0.83, "PBEsol": -0.79}, "principal_values_in_HSE06_MHz": [26.2, 26.0, 23.0], "axis_of_b_in_HSE06": "0.68 0.33 0.66"}, {"nucleus": "¹⁷O", "count": 1, "place_Å": "1.94 5.84 2.03", "from_the_nearest_atom_with_the_most_spin_Å": 2.58, "neighbours": "2 Si at 1.60 to 1.61 Å", "spin_on_each_atom": {"HSE06": 0.029, "DD-PBE0": 0.022, "r²SCAN": 0.037, "PBEsol": 0.045}, "spin_in_its_sphere_in_HSE06": {"s": 0.001, "p": 0.026}, "isotropic_a_MHz": {"HSE06": -7.71, "DD-PBE0": -8.22, "r²SCAN": -9.38, "PBEsol": -6.18}, "core's_part_of_a_in_HSE06_MHz": 4.27, "axial_b_MHz": {"HSE06": -5.49, "DD-PBE0": -4.5, "r²SCAN": -6.78, "PBEsol": -7.46}, "principal_values_in_HSE06_MHz": [-18.7, -2.34, -2.11], "axis_of_b_in_HSE06": "0.85 0.36 0.38", "quadrupole_coupling_eQVzz/h_MHz": {"HSE06": -5.32, "DD-PBE0": -5.5, "r²SCAN": -4.98, "PBEsol": -4.84}, "η_in_HSE06": 0.04}, {"nucleus": "²⁹Si", "count": 1, "place_Å": "0.09 2.70 1.24", "from_the_nearest_atom_with_the_most_spin_Å": 1.88, "neighbours": "4 O at 1.62 to 1.88 Å and 1 F at 1.64 Å", "spin_on_each_atom": {"HSE06": -0.011, "DD-PBE0": -0.011, "r²SCAN": -0.011, "PBEsol": -0.009}, "spin_in_its_sphere_in_HSE06": {"s": -0.002, "p": -0.005, "d": -0.004}, "isotropic_a_MHz": {"HSE06": 14.8, "DD-PBE0": 13.9, "r²SCAN": 15.9, "PBEsol": 16.8}, "axial_b_MHz": {"HSE06": -0.43, "DD-PBE0": -0.47, "r²SCAN": -0.37, "PBEsol": -0.4}, "principal_values_in_HSE06_MHz": [15.5, 14.9, 13.9], "axis_of_b_in_HSE06": "-0.10 0.64 0.76"}, {"nucleus": "¹⁷O", "count": 1, "place_Å": "-0.98 3.44 0.27", "from_the_nearest_atom_with_the_most_spin_Å": 2.41, "neighbours": "2 Si at 1.60 to 1.63 Å", "spin_on_each_atom": {"HSE06": 0.014, "DD-PBE0": 0.009, "r²SCAN": 0.023, "PBEsol": 0.036}, "spin_in_its_sphere_in_HSE06": {"s": 0.001, "p": 0.013}, "isotropic_a_MHz": {"HSE06": -5.38, "DD-PBE0": -5.17, "r²SCAN": -6.89, "PBEsol": -6.12}, "core's_part_of_a_in_HSE06_MHz": 2.04, "axial_b_MHz": {"HSE06": -3.0, "DD-PBE0": -2.27, "r²SCAN": -4.38, "PBEsol": -6.07}, "principal_values_in_HSE06_MHz": [-11.4, -2.59, -2.16], "axis_of_b_in_HSE06": "0.16 0.78 0.61", "quadrupole_coupling_eQVzz/h_MHz": {"HSE06": -5.23, "DD-PBE0": -5.4, "r²SCAN": -4.88, "PBEsol": -4.71}, "η_in_HSE06": 0.46}], "agreement_between_methods": {"about": "Each is against HSE06. The overlap is 1 − Σ|s − s′|/Σ(|s| + |s′|) over all atoms, and is 1 where their spins are the same. The counts and the mean are over the shells above that have a principal value of 5 MHz or more in HSE06, and the mean is of the changes' sizes, in the principal value whose axis lies nearest to that of HSE06's largest.", "DD-PBE0": {"overlap_of_the_atoms'_spins": 0.91, "shells_with_the_same_sign_of_a": "7 of 7", "same_strongest_shell": true, "mean_change_in_the_largest_principal_value_percent": 20}, "r²SCAN": {"overlap_of_the_atoms'_spins": 0.93, "shells_with_the_same_sign_of_a": "6 of 7", "same_strongest_shell": true, "mean_change_in_the_largest_principal_value_percent": 29}, "PBEsol": {"overlap_of_the_atoms'_spins": 0.83, "shells_with_the_same_sign_of_a": "7 of 7", "same_strongest_shell": true, "mean_change_in_the_largest_principal_value_percent": 51}}, "host_crystal": {"space_group": "P3_221", "primitive_cell_Å": ["4.9192 0.0000 0.0000", "-2.4596 4.2602 0.0000", "0.0000 0.0000 5.4160"], "supercell_matrix": [[-2, 1, 0], [-2, -3, 0], [2, 1, 2]], "nearest_image_Å": 13}, "run_times": ["a rough start in PBEsol or PBEsol+U, an HSE06 relaxation, and the couplings in HSE06 and then in the three other methods, in VASP (145 atoms): 5,979 s on 16 vCPUs (AMD EPYC)."]}